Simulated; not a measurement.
{"title": "A matched pair for the selective deposition of Mo: Mo(CO)₆, with no inhibitor, on Mo(110) and on crystalline HfO₂", "precursor": "Mo(CO)₆ [hexacarbonylmolybdenum]", "co-reactant": "H₂ [hydrogen]", "series": ["Selective deposition: each precursor, with no inhibitor, on two surfaces. The first is bare Mo(110), and the second is hydroxylated monoclinic HfO₂(-111), with 2.3 terminal OH and 2.3 bridging OH per nm²", "Selective deposition: Mo(CO)₆ [hexacarbonylmolybdenum], with no inhibitor, on two surfaces. The first is bare Mo(110), and the second is each member in turn"], "method": "Plane-wave PAW DFT, on periodic slabs. Learned potentials quenched any glass and proposed the poses and paths, and r²SCAN+rVV10 refined the lowest, so it gives the structures, bond lengths and charges. The other functionals' energies are single points on those structures, with hybrids only where the slab has a gap. A lower pose or path may exist, and only a few sorts of first reaction were searched.", "known_errors": "Such calculations failed our test of whether they predict a measured selectivity. A kinetic rule, which we fixed beforehand, turned their energies into a call of growth on one surface, on the other, or with no selectivity. It was right for 22 of 50 published cases (44%), where always saying “no selectivity” is right for 25. Of the 25 selective cases it got 6 and had 3 backwards, and it called 9 of the other 25 selective. Where all the functionals agreed it was right for 19 of 38. On 24 further cases it got 11, as does that same guess. This tests the slabs, the energies and that rule together, and says nothing of any one energy's accuracy. The simpler comparisons of rates that are given here weren't tested themselves, and neither they nor the methods' agreement should be read as a forecast of whether or where a film grows. Each surface is one small, ideal patch, which is taken to stay as it is. A rate is that of the most reactive site that was found, however scarce, so a face with few such sites can seem as reactive as one with many. Steps, grain boundaries, dirt, later reactions, the precursor's decomposition in the gas and the growth of nuclei are left out, so a ratio of first steps' rates isn't a film's selectivity. This method's transition states missed our check against measurements: r²SCAN+rVV10 put 18 of 19, mostly of small molecules on silicon and metals, lower against the gas than experiments do, and was off by 0.38 eV on average (76% of their mean size, or 3.7 decades in a rate at 250 °C), and rev-vdW-DF2 by 0.30 eV (59%). A second check judged r²SCAN+rVV10's mean errors by pass marks that we fixed beforehand. Its measurements are mostly of small molecules, and its desorptions mostly of weakly bound ones, near 200 K. The 55 free-energy barriers to desorption from metals were 22% off, mostly too high, which passes, but is no better than guessing one value for all (rev-vdW-DF2 was 30% off, mostly too low, and misses). Without Au and Ag r²SCAN+rVV10's error is 32%, which would miss. The 31 on bare oxides and graphite were 18% off, which passes (rev-vdW-DF2 was 29% off, and misses). The 20 prefactors of desorption were 1.5 decades off, mostly too high, which only just passes, but is no better than guessing one value for all. The 16 free-energy barriers to a first reaction on metals were 26% off, mostly too low, which misses (rev-vdW-DF2 was 26% off, mostly too low, and misses). The 14 free-energy barriers to a layer's decomposition on metals were 51% off, mostly too high, which misses, and is no better than guessing one value for all (rev-vdW-DF2 was 50% off, and misses). The worst was four times too high, in a perfect layer that left its fragments no free site, and 3 more layers gave no value. The 10 chances that a precursor reacts at a collision were 4.2 decades off, too high in 8, which misses, and is no better than guessing one value for all (rev-vdW-DF2 was 4.0 decades off, too high in 8, and misses). About half of those references are our estimates from the dose that saturates a face, whereas the calculation is for its best site. The 12 chances that H₂ or CH₄ reacts at a collision with a metal were 1.6 decades off, too high in 12, which passes (rev-vdW-DF2 was 1.0 decades off, too high in 10, and passes). The 43 full layers' densities were 27% off, which misses. On metals the outcome was right for 42 of 43 molecules that react on heating, and 18 of 27 that leave whole, which misses. Another 5 of its slowest cases hadn't ended. No rate was checked for a precursor of Mo, Ru or Hf, on a native oxide, or for any precursor on a layer.", "definitions": "Energies are electronic ones, in eV, with no zero-point term. A binding energy, a top and a reaction energy count from the surface and the molecule apart, and are negative where they lie lower. A reaction's top is its highest saddle, or what stands in for one, and its products may lie higher still. Its barrier is that top above the whole molecule's bound state, as it's given. No barrier was searched between that state and the gas or a path's start, so the desorption barrier is taken as the binding's size. A reaction's values are those of the site where its path was followed, and its product may lie lower at another. A table of the fastest reaction's rates takes each method's own fastest at each temperature. A star marks what is bound to the surface, and ·H a molecule or ligand that has taken up a hydrogen.", "rates": {"about": "Rates are by transition-state theory, from each named method's energies on r²SCAN+rVV10's structures, with a value for each temperature. The spread is the range of the methods' logarithms. rev-vdW-DF2 and optB88-vdW are close kin, so their agreement shows little. Gases are ideal, with their translation, rigid rotation, symmetry number and spin. Calculated vibrations are r²SCAN+rVV10's harmonic ones, of the whole molecule and of the surface's light atoms that it engages. A small imaginary one counts as real, and any under 50 cm⁻¹ is raised to that. Estimated vibrations come from a rule of ours, which turns a gas's rigid motions into soft vibrations and is fitted to calculated ones, so their prefactors are only typical ones. On 919 calculated states, most of them outside that fit, it misses the free energy's thermal part by 12% on average (about 13-fold in a rate at 280 °C), and by far more with bulky ligands, so it's shifted to match a like calculated state where there is one. Every site is taken to cover 0.2 nm², to match the calculated one, to ignore its neighbours and to trap each molecule that strikes it while it's empty. Desorption follows from that by detailed balance. “At once” marks a constant over kT/h, about 10¹³ s⁻¹, where this theory fails and no spread is given. A reaction's rate is how fast an unreacted site is converted for good, if that were its only reaction. A product can fall back until its by-product leaves, or until a further step uses it up, which is assumed to take a second. Only the time that a site spends unreacted is counted, so a rate can exceed that step's. An H atom that splits off an arriving molecule on a metal is assumed not to return. The rate includes the wait for a molecule, so it can't exceed the collisions, and methods that all reach that limit may still differ on the barrier. Tunnelling, other conformers and a weakly bound molecule's free gliding are left out, so the spread isn't the whole error. These are single steps on an ideal face, and not rates of growth.", "celsius": [150, 250, 350], "pressures_Pa": {"precursor": 10, "co-reactant": 100}}, "surfaces": {"Mo(110)": {"is": "bare Mo(110)", "work_function_eV": {"r²SCAN+rVV10": 4.74}}, "crystalline HfO₂": {"is": "hydroxylated monoclinic HfO₂(-111), with 2.3 terminal OH and 2.3 bridging OH per nm²", "note": "A terminal OH can lean over to bridge two Hf at almost no change of energy, so an adsorbate can move it. On the like face of ZrO₂ every OH is bridging.", "slab's_band_edges_from_the_vacuum_eV": {"r²SCAN+rVV10": {"highest_filled": -7.01, "lowest_empty": -2.15}, "HSE06-D3(BJ)": {"highest_filled": -7.74, "lowest_empty": -1.76}}}}, "precursor_on_the_clean_surfaces": {"Mo(110)": {"cell": "1.12 nm², 64 atoms before the gas, 3×3 k-points and 540 eV", "doubts": ["Some of these results are doubtful; see the notes after them."], "whole_molecule": {"held_by": "9 bonds between its C and the face's Mo, 4 bonds between its Mo and the face's Mo and 5 bonds between its O and the face's Mo", "shortest_distances_Å": {"its C to the face's Mo": 2.02, "its Mo to the face's Mo": 2.69, "its O to the face's Mo": 2.12}, "its_most_stretched_bond": "Mo–C, by 22%", "bader_charge_of_the_bound_molecule_e": -3.18, "binding_energy_eV": {"r²SCAN+rVV10": -5.35, "rev-vdW-DF2": -4.77, "optB88-vdW": -4.51, "spread": "0.84 eV (16%)"}, "vibrations": "calculated", "desorption": {"log10_prefactor_per_second_at_250_C": 20.0, "log10_rate_constant_per_second": {"r²SCAN+rVV10": [-44.3, -32.0, -23.7], "rev-vdW-DF2": [-37.4, -26.4, -19.0], "optB88-vdW": [-34.3, -23.9, -16.9], "spread": [10.0, 8.1, 6.8]}}}, "fastest_reaction_by_r²SCAN+rVV10_at_250_C": {"equation": "Mo(CO)₆ → Mo(CO)₅* + CO*", "doubts": ["Some of these results are doubtful; see the notes after them."], "sort": "scission of its Mo–CO bond", "lengths_at_its_top_Å": {"Mo–C, parting": 2.7}, "bader_charge_of_the_gas's_atoms_at_its_end_e": -3.06, "barrier_eV": {"r²SCAN+rVV10": 0.04, "rev-vdW-DF2": 0.15, "optB88-vdW": 0.19, "spread": "0.15 eV"}, "reaction_energy_eV": {"r²SCAN+rVV10": -5.92, "rev-vdW-DF2": -5.3, "optB88-vdW": -5.03, "spread": "0.89 eV (15%)"}, "vibrations": "calculated", "log10_prefactor_per_second_at_250_C": 12.5, "notes_on_the_results": {"doubts": ["One of its bonds parts where no saddle was located, so its saddle is that of another stage.", "Its reaction energy is that of a lower form of the product, to which no way was calculated."]}}, "notes_on_the_results": {"doubts": ["The bound molecule has a bond far longer than in the gas (Mo–C, by 22%), so it's only loosely called whole."]}}, "crystalline HfO₂": {"cell": "1.31 nm², 126 atoms before the gas, 1×1 k-points and 540 eV", "whole_molecule": {"held_by": "2 bonds between its O and the face's Hf", "shortest_distances_Å": {"its O to the face's Hf": 2.56}, "bader_charge_of_the_bound_molecule_e": -0.02, "binding_energy_eV": {"r²SCAN+rVV10": -0.94, "rev-vdW-DF2": -0.64, "optB88-vdW": -0.87, "HSE06-D3(BJ)": -0.98, "ωB97M-V": -0.95, "spread": "0.34 eV (36%)"}, "vibrations": "calculated", "desorption": {"log10_prefactor_per_second_at_250_C": 17.6, "log10_rate_constant_per_second": {"r²SCAN+rVV10": [7.7, 9.6, 10.9], "rev-vdW-DF2": [11.3, 12.5, "at once"], "optB88-vdW": [8.4, 10.2, 11.4], "HSE06-D3(BJ)": [7.2, 9.2, 10.6], "ωB97M-V": [7.5, 9.4, 10.7], "spread": [4.1, 3.3, null]}}}, "fastest_reaction_by_r²SCAN+rVV10_at_250_C": {"equation": "Mo(CO)₆ → MoC₆O₆*, with new covalent bonds, and then H₂O leaves to the gas, having formed from the face's own OH groups", "doubts": ["Some of these results are doubtful; see the notes after them."], "sort": "a reaction in which the face's O–H bond parts", "lengths_at_its_top_Å": {"O–H, parting": 1.47, "C–O, forming": 2.0}, "barrier_eV": {"r²SCAN+rVV10": 0.58, "rev-vdW-DF2": 0.6, "optB88-vdW": 0.6, "HSE06-D3(BJ)": 0.68, "ωB97M-V": 0.81, "spread": "0.23 eV (40%)"}, "reaction_energy_with_the_by_product_in_the_gas_eV": {"r²SCAN+rVV10": -0.02, "rev-vdW-DF2": 0.25, "optB88-vdW": 0.12, "HSE06-D3(BJ)": -0.15, "ωB97M-V": 0.16, "spread": "0.40 eV"}, "desorption_barrier_of_the_by_product_eV": {"r²SCAN+rVV10": 1.18, "rev-vdW-DF2": 1.0, "optB88-vdW": 1.06, "HSE06-D3(BJ)": 1.07, "ωB97M-V": 1.13, "spread": "0.18 eV (15%)"}, "vibrations": "calculated", "log10_prefactor_per_second_at_250_C": 11.7, "notes_on_the_results": {"doubts": ["Its by-product was taken away and the rest relaxed. A short scan of any bond that held it met nothing harder than the reaction itself, but no saddle was searched for, so the rate is an upper limit."]}}, "other_reactions": [{"equation": "Mo(CO)₆ → Mo(CO)₅* + CO", "r²SCAN+rVV10": {"reaction_energy_with_the_by_product_in_the_gas_eV": -0.06}}]}}, "co_reactant_on_the_clean_surface": {"Mo(110)": {"cell": "1.12 nm², 64 atoms before the gas, 3×3 k-points and 510 eV", "whole_molecule": {"held_by": "2 bonds between its H and the face's Mo", "shortest_distances_Å": {"its H to the face's Mo": 1.88}, "its_most_stretched_bond": "H–H, by 17%", "bader_charge_of_the_bound_molecule_e": -0.17, "binding_energy_eV": {"r²SCAN+rVV10": -0.5, "rev-vdW-DF2": -0.4, "optB88-vdW": -0.35, "spread": "0.15 eV (30%)"}, "vibrations": "calculated", "desorption": {"log10_prefactor_per_second_at_250_C": 14.5, "log10_rate_constant_per_second": {"r²SCAN+rVV10": [9.2, 10.2, 10.9], "rev-vdW-DF2": [10.3, 11.1, 11.7], "optB88-vdW": [10.9, 11.6, 12.1], "spread": [1.7, 1.4, 1.2]}}}, "fastest_reaction_by_r²SCAN+rVV10_at_250_C": {"equation": "H₂ → H* + H*", "sort": "scission of its H–H bond", "lengths_at_its_top_Å": {"H–H, parting": 1.06}, "bader_charge_of_the_gas's_atoms_at_its_end_e": -0.98, "barrier_eV": {"r²SCAN+rVV10": 0.05, "rev-vdW-DF2": 0.07, "optB88-vdW": 0.08, "spread": "0.03 eV"}, "top_eV": {"r²SCAN+rVV10": -0.45, "rev-vdW-DF2": -0.34, "optB88-vdW": -0.27, "spread": "0.18 eV (40%)"}, "reaction_energy_eV": {"r²SCAN+rVV10": -1.62, "rev-vdW-DF2": -1.41, "optB88-vdW": -1.33, "spread": "0.29 eV (18%)"}, "vibrations": "calculated"}, "log10_rate_of_the_fastest_reaction_per_site_per_second": {"r²SCAN+rVV10": [6.3, 6.2, 6.2], "rev-vdW-DF2": [6.3, 6.2, 6.1], "optB88-vdW": [6.2, 6.2, 6.1], "spread": [0.1, 0.0, 0.1]}}}, "comparison": {"about": "These are calculated steps on ideal slabs, and no forecast of whether or where a film grows, even where the methods agree. A rule that we built on such steps called 22 of 50 published cases of selective deposition rightly (44%), where always saying “no selectivity” gets 25. What follows comes from the same states as the rates above. The precursor's uptake is how often an empty site gains it for at least a second. Where the bound molecule stays that long, every collision is assumed to count, less any that a calculated saddle before that state turns back. Otherwise it's the collisions times the chance of its likeliest reaction that leaves its central atom there. It has a range where a product can fall back or carry that atom off, or where the whole molecule, if it ignored its neighbours, would fill most sites but leaves within a second, as the further step that uses that state up takes a second or no time. Where r²SCAN+rVV10 has a by-product leave within that second, its calculated exit is the further step, and gives no range.", "log10_of_the_precursor's_uptake_on_Mo(110)_over_that_on_crystalline HfO₂": {"r²SCAN+rVV10": [2.9, 3.2, 3.6], "rev-vdW-DF2": [6.4, 6.2, 6.1], "optB88-vdW": [4.4, 4.3, 4.4], "spread": [3.5, 3.0, 2.5]}, "at_250_C": "By r²SCAN+rVV10, on Mo(110) the precursor binds by 5.4 eV and stays, and is assumed to be taken up at every collision, which is an upper limit, as any barrier on its way in is left out. On Mo(110) its bound state already has a bond far longer than in the gas, and so is partly reacted. On crystalline HfO₂ the precursor is taken up by reacting (Mo(CO)₆ → MoC₆O₆*, with new covalent bonds, and then H₂O leaves to the gas, having formed from the face's own OH groups), at about 10^1 s⁻¹. On crystalline HfO₂ part of that reaction's way has no calculated top, so the rate may be too high. Its calculated uptake is at least tenfold faster on Mo(110) by all 3 methods. It's over 1 s⁻¹ on both by r²SCAN+rVV10."}, "run_times": {"about": "Measured hours of all the calculations that this pair draws on, most of which other records share. A card is a GPU.", "programs": ["dft", "dft", "PET-MAD-S 1.6.0", "simple-dftd3 1.7"], "r²SCAN+rVV10": {"core_hours": 265.8}, "rev-vdW-DF2": {"core_hours": 23.74}, "optB88-vdW": {"core_hours": 22.1}, "HSE06-D3(BJ)": {"core_hours": 40.75}, "ωB97M-V": {"core_hours": 247.77, "card_hours": 0.01}, "searches, and other runs": {"core_hours": 83.5, "card_hours": 0.06}}}